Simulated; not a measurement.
{"formula": "AgMg2AlTe4", "space_group": "I-42m", "property": "doping limits", "method": {"name": "r²SCAN+rVV10 supercells of the charged native defects, at one k-point, corrected for their size, and set against HSE06's band edges", "program": "VASP 6.6.1, with our DFT code for the band edges and the permittivity, and pydefect 0.10.1 for the correction", "known_error": "Where two crystals' limits differed by 0.75 eV or more, the one with the lower value had reached the higher measured carrier density in 26 of 26 p-type pairs, mostly against three oxides, and 36 of 47 n-type ones, and in wide gaps the limits can be too hopeful by 0.7 eV or more."}, "notes": ["The limits are from vacancies of Ag, Mg, Al and Te; interstitial Ag, Mg, Al and Te; the antisites Te on Ag, Te on Mg, Te on Al, Ag on Te, Mg on Te, Mg on Ag, Al on Te, Al on Ag, Al on Mg, Ag on Mg, Ag on Al and Mg on Al. Net charges are in brackets, with any spin. With its electrons paired, each is taken at its usual charges, or, if it has none, at growing charges of both signs, up to one that is too great for it, and beyond 4 only as far as its ions' full charges lead. Unpaired electrons are tried where one of those states has a level for them. A listed state needn't be the defect's stable one anywhere in the gap, and at a high charge may include carriers that the host traps beside it. The supercell has 48 atoms, and its images lie 11.9 Å apart. There, at one mean-value k-point, away from Γ, VASP relaxed 83 defect structures with PBEsol, and then, with r²SCAN+rVV10, each defect's best at each charge that it held. A relaxation stops, often at its first step in the second functional, once it is predicted to gain under 4 meV more in the first or 8 meV in the second, and that gain is counted. One that runs out of steps may have up to 50 meV left. The size correction (after Kumagai and Oba) uses a static permittivity of 8.0 to 8.1 by axis.", "A limit is the Fermi level at which the first of these native defects costs nothing, and says nothing of whether a dopant dissolves or is shallow.", "The remaining notes are on the crystal's structure and ground state.", "r²SCAN+rVV10 puts Cu's and Ag's filled d levels too high, so such a compound's gap is typically 0.6 to 1.1 eV too narrow, and can close.", "With spin–orbit coupling a gap in r²SCAN+rVV10 is usually too narrow, so it needn't be nearer the real one than the gap without."], "caution": "Some of these results are doubtful; see the notes after them.", "values": {"host_band_gap_eV": 2.68, "p_type_limit_above_valence_band_eV": 0.62, "n_type_limit_below_conduction_band_eV": 1.09, "growth_for_these_limits": "the best for each doping"}, "structure": {"cell": {"a": 6.402, "c": 12.414}, "sites": [["Ag", "2a", 0, 0, 0], ["Mg", "4d", 0, 0.5, 0.25], ["Al", "2b", 0, 0, 0.5], ["Te", "8i", 0.2378, 0.2378, 0.3794]], "relaxed_in": "r²SCAN+rVV10", "starting_structure": "a calculated one from the Alexandria database"}, "ground_state": {"method": "r²SCAN+rVV10", "program": "our DFT code", "energy_above_hull_meV_per_atom": 6, "magnetic_order": "none"}, "notes_on_the_results": {"notes": ["Aligned by the mean electrostatic potential, HSE06's valence-band top lies 0.31 eV below r²SCAN+rVV10's, and its conduction-band bottom 0.07 eV above r²SCAN+rVV10's, whose gap is 2.30 eV with the supercell's settings. These values leave out spin–orbit coupling, which narrows the ground state's gap by 0.19 eV. The chemical potentials are bounded by the crystal's competing phases, calculated in our DFT code with r²SCAN+rVV10 at 0 K. Any lower form of its own formula is ignored. These energies put the crystal 6 meV per atom above its competing phases of other formulas, which is within the functional's error, so it is taken as level with them, which narrows the chemical potentials' range or fixes them.", "p-type limit: 0.62 eV, counted from the valence-band top into the gap. With the Fermi level there, Mg on Ag (+) costs nothing. This is with chemical potentials, counted from the elements at 0 K, of −0.08 eV for Ag, −1.97 eV for Mg, −1.34 eV for Al and −0.09 eV for Te, in equilibrium with solid MgTe from the Materials Project, solid AgAlTe₂ from the Materials Project, solid Ag₂Te from the Materials Project and solid MgTe₂ from the Materials Project.", "In that growth, with the Fermi level at the valence-band top, the formation energies, in the order in which the donors would pin it, are −0.62 eV for Mg on Ag (+), −0.57 eV for Al on Mg (+), −0.35 eV for Al on Ag (2+), −0.14 eV for interstitial Ag (+), 0.19 eV for interstitial Mg (2+), 1.00 eV for interstitial Al (3+), 0.81 eV for Te on Mg (2+), 0.84 eV for Te on Ag (2+, spin 1/2), 1.26 eV for Te on Ag (3+), 2.76 eV for Mg on Te (4+), 1.38 eV for Te on Al (2+, spin 1/2), 2.12 eV for Te on Al (3+), 1.49 eV for the Te vacancy (2+), 0.75 eV for Te on Ag (+), 2.32 eV for Ag on Te (3+), 1.60 eV for interstitial Al (2+, spin 1/2), 0.98 eV for Te on Al (+), 1.02 eV for Te on Mg (+, spin 1/2), 3.36 eV for Mg on Te (3+, spin 1/2), 1.16 eV for Al on Ag (+, spin 1/2), 3.49 eV for Al on Te (3+), 3.22 eV for Ag on Te (2+, spin 1/2), 3.49 eV for Mg on Te (2+), 3.84 eV for Al on Te (2+, spin 1/2), 2.16 eV for Ag on Te (+), 2.21 eV for interstitial Mg (+, spin 1/2), 2.77 eV for the Te vacancy (+, spin 1/2), 4.41 eV for Al on Te (+) and 4.53 eV for Mg on Te (+, spin 1/2). Where a defect costs more at a greater charge, by these energies it never takes that charge with the Fermi level in the gap. For Al on Te (5+) there is only a rough estimate from PBEsol, by which it would pin the Fermi level later. Mg on Ag (+) has 4 Te at 2.80 Å, where Ag had 4 Te at 2.81 Å.", "n-type limit: 1.09 eV, counted from the conduction-band bottom into the gap. With the Fermi level there, the Ag vacancy (−) and Ag on Mg (−) cost nothing. This is with chemical potentials, counted from the elements at 0 K, of 0.00 eV for Ag, −1.69 eV for Mg, −0.85 eV for Al and −0.37 eV for Te, in equilibrium with elemental Ag, solid MgTe from the Materials Project and solid AgAlTe₂ from the Materials Project.", "In that growth, with the Fermi level at the conduction-band bottom, the formation energies, in the order in which the acceptors would pin it, are −1.09 eV for the Ag vacancy (−), −1.09 eV for Ag on Mg (−), −1.01 eV for Mg on Al (−), −1.58 eV for the Mg vacancy (2−), −1.21 eV for Ag on Al (2−), −0.97 eV for the Al vacancy (3−), −0.13 eV for the Al vacancy (2−, spin 1/2), 0.06 eV for the Mg vacancy (−, spin 1/2), 0.08 eV for Ag on Al (−, spin 1/2), 2.69 eV for the Te vacancy (3−, spin 1/2), 1.96 eV for the Te vacancy (2−), 3.00 eV for Ag on Te (3−), 4.01 eV for Ag on Te (4−, spin 1/2), 2.69 eV for Ag on Te (2−, spin 1/2), 4.40 eV for Al on Te (3−), 1.50 eV for interstitial Te (−, spin 1/2), 6.43 eV for Mg on Te (4−), 5.28 eV for Mg on Te (3−, spin 1/2), 3.59 eV for Al on Te (2−, spin 1/2), 1.93 eV for the Te vacancy (−, spin 1/2), 4.65 eV for Mg on Te (2−, spin 1), 2.33 eV for Ag on Te (−), 3.83 eV for Al on Te (−) and 4.56 eV for Mg on Te (−, spin 1/2). Where a defect costs more at a greater charge, by these energies it never takes that charge with the Fermi level in the gap. For interstitial Te (2−), interstitial Te (3−) and a lower form of Mg on Te (4−) there is only a rough estimate from PBEsol, by which each would pin the Fermi level later. Around the Ag vacancy (−), its 4 nearest Te (at first 2.81 Å away) move about 0.15 Å inwards.", "HSE06 often falls short in a gap this wide. DD-RSH-CAM, a hybrid whose exact exchange follows the crystal's screening in r²SCAN, puts the band edges 3.2 eV apart, by our DFT code and without spin–orbit coupling. With its edges in place of HSE06's, the same defects would give a p-type limit of 0.87 eV and an n-type limit of 1.37 eV. In our tests on four oxides and nitrides, published n-type limits lay within about 0.2 eV of DD-RSH-CAM's, and three p-type ones between the two hybrids'.", "Te on Mg (4+) and Te on Mg (3+) are left out, since each doesn't hold that charge here, and takes electrons from the valence band or from distant atoms. Whether a defect holds a charge was tested only in PBEsol or r²SCAN, so a state that is left out might be held with the Fermi level between r²SCAN's band edge and HSE06's. A hole or an electron in a wide orbital that is made of a band's own states is taken to move with that band's edge from r²SCAN to HSE06. The formation energies above include that change, which is 0.62 eV for Te on Al (3+) and 0.31 eV for Te on Al (2+, spin 1/2)."]}, "run_times": {"this_property": ["Our DFT code, r²SCAN single point, 2 runs (8 atoms): 10 s (36 k-points) and 26 s (147 k-points) on 4 vCPUs.", "Our DFT code, r²SCAN single point with band energies, 3 runs (8 atoms): from 5 s (75 k-points, bands at 4 k-points) to 17 s (36 k-points, bands at 39 k-points) on 4 vCPUs (Intel Xeon 6975P-C), summing to 30 s.", "Our DFT code, HSE06 single point with band energies (8 atoms, 75 k-points, bands at 3 k-points): 78 s on 16 vCPUs (AMD EPYC).", "Our DFT code, r²SCAN DFPT Γ-point phonons, permittivity and Born charges with their ground state (8 atoms, 75 k-points, 7×7×7 k-mesh for the density and further k-points of its own for the field's response): 43 s on 16 vCPUs (AMD EPYC).", "pydefect, finite-size charge corrections, 138 runs: 2 to 4 s each on 4 vCPUs (AMD EPYC), summing to 6.5 min.", "Our DFT code, r²SCAN DFPT permittivity and Born charges with their ground state (8 atoms, 75 k-points, 7×7×7 k-mesh for the density and further k-points of its own for the field's response): 48 s on 16 vCPUs (AMD EPYC).", "Our DFT code, RPA@r²SCAN dielectric matrix at one q-point with its ground state (8 atoms, 4 k-points, 1,061 empty bands, 150 eV screening cutoff): 29 s on 16 vCPUs (Intel Xeon).", "Our DFT code, DD-RSH-CAM single point (8 atoms, 75 k-points): 40 s on 16 vCPUs (AMD EPYC).", "Our DFT code, DD-RSH-CAM's screened stand-in single point with band energies (8 atoms, 75 k-points, bands at 3 k-points): 88 s on 16 vCPUs (AMD EPYC).", "Its runs, timed or not, include those on the perfect crystal, and any on an element, but not those behind its hull of competing phases."]}}